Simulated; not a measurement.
{"formula": "RhTaO4", "space_group": "I4_1md", "property": "Raman spectrum", "method": {"name": "harmonic modes at Γ, from force constants, Born charges and Raman tensors by perturbation theory in r²SCAN, with Placzek's formula for a powder's areas at 532 nm and 300 K, off resonance", "program": "The DFT code, with our own scripts for the modes, their symmetries and their areas", "known_error": "In our tests on 40 insulators, half of 110 measured Raman lines were met within 1.4%, and nine in ten within 7%; the line of largest area was the one that is measured strongest in 8 of 10 crystals (whose spectra we took from memory), and no efficiency was set against a measured one."}, "notes": ["Strongest means of largest area. Widths aren't calculated, and a narrow line may stand taller.", "Only a few kinds of bond are examined in naming a mode's motion, so it may also stretch others.", "Polar modes are given at their transverse frequencies, with only the Raman area that is scattered within about 15 cm⁻¹ of those. Their longitudinal and oblique waves scatter at other frequencies, and are left out of the lines, the total and the shares.", "The values leave out spin–orbit coupling.", "The remaining notes are on the crystal's structure and ground state.", "In our tests on compounds of Rh, Ir, Pd, Pt or Au with oxygen or a halogen, the gap in r²SCAN was typically 30 to 50% narrower than HSE06's, which may itself be too wide."], "caution": "Some of these results are doubtful; see the notes after them.", "structure": {"cell": {"a": 6.681, "c": 6.031}, "sites": [["Rh", "4a", 0, 0, 0], ["Ta", "4a", 0, 0, 0.4871], ["O", "8b", 0, 0.1972, 0.7416], ["O", "8b", 0, 0.2016, 0.2599]], "relaxed_in": "r²SCAN", "starting_structure": "a calculated one from the Materials Project"}, "values": {"lines_allowed_by_symmetry": 22, "strongest_line_cm-1": 808, "strongest_line_percent_of_area": 34, "strongest_line_efficiency_1e-9_per_cm_per_sr": 1900, "total_efficiency_1e-9_per_cm_per_sr": 5700, "lines": [{"frequency_cm-1": 118, "symmetry": "E", "area_percent_of_strongest": 13, "kinetic_energy_and_motion": "Ta 44%, Rh 37%, O 20%"}, {"frequency_cm-1": 123, "symmetry": "B2", "area_percent_of_strongest": 7, "kinetic_energy_and_motion": "O 100%"}, {"frequency_cm-1": 144, "symmetry": "B1", "area_percent_of_strongest": "<1", "kinetic_energy_and_motion": "Ta 89%"}, {"frequency_cm-1": 169, "symmetry": "E", "area_percent_of_strongest": 15, "kinetic_energy_and_motion": "Ta 68%, Rh 17%, O 16%"}, {"frequency_cm-1": 226, "symmetry": "A1", "area_percent_of_strongest": 9, "kinetic_energy_and_motion": "Ta 44%, Rh 41%, O 15%"}, {"frequency_cm-1": 233, "symmetry": "B1", "area_percent_of_strongest": 7, "kinetic_energy_and_motion": "Rh 80%"}, {"frequency_cm-1": 250, "symmetry": "E", "area_percent_of_strongest": 21, "kinetic_energy_and_motion": "O 80%, Ta 18%"}, {"frequency_cm-1": 283, "symmetry": "E", "area_percent_of_strongest": "<1", "kinetic_energy_and_motion": "Rh 80%"}, {"frequency_cm-1": 290, "symmetry": "B2", "area_percent_of_strongest": "<1", "kinetic_energy_and_motion": "O 100%"}, {"frequency_cm-1": 344, "symmetry": "E", "area_percent_of_strongest": 3, "kinetic_energy_and_motion": "O 79%, Rh 19%"}, {"frequency_cm-1": 456, "symmetry": "A1", "area_percent_of_strongest": 15, "kinetic_energy_and_motion": "O 84%; stretches Ta–O"}, {"frequency_cm-1": 475, "symmetry": "E", "area_percent_of_strongest": 10, "kinetic_energy_and_motion": "O 94%; stretches Rh–O"}, {"frequency_cm-1": 478, "symmetry": "B1", "area_percent_of_strongest": 2, "kinetic_energy_and_motion": "O 90%; stretches Rh–O"}, {"frequency_cm-1": 515, "symmetry": "E", "area_percent_of_strongest": 3, "kinetic_energy_and_motion": "O 99%; stretches Ta–O"}, {"frequency_cm-1": 537, "symmetry": "A1", "area_percent_of_strongest": 2, "kinetic_energy_and_motion": "O 84%, Rh 15%; stretches Rh–O"}, {"frequency_cm-1": 557, "symmetry": "E", "area_percent_of_strongest": 19, "kinetic_energy_and_motion": "O 96%; stretches Ta–O and Rh–O"}, {"frequency_cm-1": 572, "symmetry": "B1", "area_percent_of_strongest": 14, "kinetic_energy_and_motion": "O 99%; stretches Rh–O"}, {"frequency_cm-1": 639, "symmetry": "A1", "area_percent_of_strongest": 38, "kinetic_energy_and_motion": "O 100%; stretches Rh–O and Ta–O"}, {"frequency_cm-1": 702, "symmetry": "E", "area_percent_of_strongest": 2, "kinetic_energy_and_motion": "O 94%; stretches Rh–O and Ta–O"}, {"frequency_cm-1": 711, "symmetry": "B1", "area_percent_of_strongest": 1, "kinetic_energy_and_motion": "O 96%; stretches Ta–O"}, {"frequency_cm-1": 808, "symmetry": "A1", "area_percent_of_strongest": 100, "kinetic_energy_and_motion": "O 98%; stretches Ta–O and Rh–O"}, {"frequency_cm-1": 837, "symmetry": "B1", "area_percent_of_strongest": 14, "kinetic_energy_and_motion": "O 100%; stretches Ta–O"}], "optical_modes_by_where_symmetry_allows_them": {"Raman": "6B1 + 2B2", "Raman and infrared": "5A1 + 9E", "neither Raman nor infrared": "2A2"}, "mean_electronic_permittivity": 7.58}, "ground_state": {"method": "r²SCAN", "program": "dft", "energy_above_hull_meV_per_atom": 12, "magnetic_order": "none"}, "notes_on_the_results": {"notes": ["In the vibration at 808 cm⁻¹, with the largest move of an atom taken as 0.1 Å, the first-order changes of length include 0.00 to +0.10 Å for Ta–O (1.92 to 2.02 Å long, and changing most at 1.92) and −0.09 to +0.02 Å for Rh–O (1.99 to 2.07 Å long, and changing most at 1.99).", "For the three strongest lines, the sites with at least 15% of the kinetic energy are: O2 (95%) in the A1 line at 808 cm⁻¹; O1 (82%) and O2 (18%) in the A1 line at 639 cm⁻¹; O1 (75%) and Ta (18%) in the E line at 250 cm⁻¹. An element's sites are numbered in the structure's order.", "With a least direct gap of only 1.36 eV in r²SCAN, the Raman strengths are rough, and in our test a gap of 1.2 eV gave ZnO the wrong strongest line. They grow fast as a gap narrows, so any error in the gap shows in them, and a laser of 2.33 eV that is near the real gap, or above it, gives other strengths, by resonance.", "A separate calculation of its harmonic spectrum, by frozen waves, found no imaginary mode at its own wavevectors.", "The remaining notes are on the crystal's structure and ground state.", "The crystal lies 12 meV per atom above another structure of this formula, one from our own calculations in space group P-42_1m."]}, "run_times": {"this_property": ["r²SCAN DFPT Γ-point phonons, permittivity and Born charges with their ground state (12 atoms, 192 k-points, further k-points of its own for the field's response): 4.0 min on 4 vCPUs (Intel Xeon Platinum 8175M).", "r²SCAN DFPT Raman tensors and χ⁽²⁾ with their ground state (12 atoms, 4×4×4 k-mesh, further k-points of its own for the field's response): 62 s on 16 vCPUs (Intel Xeon).", "Together these used 33 vCPU-minutes."]}}